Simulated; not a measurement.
{"formula": "NbS2", "space_group": "Cmcm", "property": "orbital make-up of the electronic states", "method": {"name": "r²SCAN+rVV10, with Löwdin's projections of the states", "program": "our DFT code", "known_error": "In our tests on 61 crystals, our DFT code and VASP agreed within 0.05 eV on a centre and 1 point on a share nine times in ten, but another choice of orbitals often changes a share by 10 to 60% of itself, and typically moves a centre by 0.1 eV, or by 0.3 for an early metal's d and 0.7 for a metal's p."}, "notes": ["Our DFT code projects the states on free atoms' orbitals, made orthogonal by Löwdin's method, and our own script averages over energy, so counts and shares are approximate.", "A shell's centre is the mean energy of the middle 80% of its filled states, over all its element's atoms, and its marks are the means around their 10% and 90% points. Its count includes its share of the bonds, so a formally empty shell has one too.", "Energies are from the valence-band top, and states are counted down to −17 eV. A shell may have gaps between its marks, so its centre is a mean and needn't be a level. Weight in a distant band can pull a mark far out, and the centre too.", "The shares of the highest filled and the lowest empty state are means over any states that are degenerate with them. Those within 0.3 eV can differ, since a flatter band nearby can outweigh that state.", "The rest of the states lies in shells that aren't named, such as most elements' outer s, or in no orbital, as between the atoms. Most metals' empty p shells aren't projected on, so their neighbours' counts and shares take in part of that weight.", "The remaining notes are on the crystal's structure and ground state.", "A crystal with this formula and space group has been made, but this one began from another, predicted structure, and needn't have the same arrangement of atoms.", "The crystal's structure is within 0.1 Å of space group P6_3/mmc.", "r²SCAN+rVV10 can choose the wrong magnetic order, or give one to a crystal that really has none."], "caution": "The crystal's structure or ground state is in some doubt; see the notes after the results.", "values": {"filled_shells": {"Nb 4d": {"electrons_per_atom": 4.0, "centre_eV": null, "lower_mark_eV": null, "upper_mark_eV": -0.4}, "S 3p": {"electrons_per_atom": 4.4, "centre_eV": -3.03, "lower_mark_eV": -5.1, "upper_mark_eV": -1.2}}, "shares_within_0.3_eV_of_the_valence_band_top_percent": {"Nb 4d": 66, "S 3p": 29, "the rest": 5}, "shares_within_0.3_eV_of_the_conduction_band_bottom_percent": {"Nb 4d": 77, "S 3p": 18, "the rest": 5}, "shares_of_the_highest_filled_state_percent": {"Nb 4d": 64, "S 3p": 29, "the rest": 6}, "shares_of_the_lowest_empty_state_percent": {"Nb 4d": 81, "S 3p": 14, "the rest": 5}}, "structure": {"cell": {"a": 3.337, "b": 5.793, "c": 12.149}, "sites": [["Nb", "4c", 0, 0.0026, 0.25], ["S", "8f", 0, 0.3341, 0.1217]], "relaxed_in": "r²SCAN+rVV10", "starting_structure": "a calculated one from the Alexandria database"}, "ground_state": {"method": "r²SCAN+rVV10", "program": "our DFT code", "energy_above_hull_meV_per_atom": 0, "magnetic_order": "antiferromagnetic", "kind_of_order_is_decided_in_this_method": false}, "notes_on_the_results": {"notes": ["Part of Nb 4d lies far down, among the s bands, which pull its lower mark down to −9.1 eV, and can pull its centre too, which comes out at −3.18 eV, so neither is given as a value.", "The remaining notes are on the crystal's structure and ground state.", "The crystal's relaxation began in space group P6_3/mmc with 6 atoms in the primitive cell, and didn't keep that symmetry.", "The magnetic order is undecided, since the lowest states are too close to rank with confidence. DFT often gives a metal weak moments that the real one lacks, so this one's may not be real.", "Calculated moments can open a gap as narrow as this crystal's in one that is really a metal, as r²SCAN's do in TaSe₂, though a real gap may also be wider."]}, "run_times": {"this_property": ["Our DFT code, r²SCAN+rVV10 single point with density of states (24 atoms, 99 k-points, 425-point k-mesh for the density of states, spin-polarised): 73 s on 16 vCPUs (AMD EPYC)."]}}